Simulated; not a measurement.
{"formula": "LaCrTeO6", "space_group": "P-31c", "property": "orbital make-up of the electronic states", "method": {"name": "r²SCAN+U (U = 1 eV on Cr), with Löwdin's projections of the states", "program": "our DFT code", "known_error": "In our tests on eleven compounds of Cr to Ni, VASP's U, which acts on other orbitals than our DFT code's, gave the d states 1 to 9 points more of the valence edge, in one made the lowest empty state another band's, and moved the d states' centre up by up to 0.4 eV and the anion's p down by up to 0.6 in the five where those were compared, while another choice of orbitals often changes a share by 10 to 60% of itself."}, "notes": ["Our DFT code projects the states on free atoms' orbitals, made orthogonal by Löwdin's method, and our own script averages over energy, so counts and shares are approximate.", "A shell's centre is the mean energy of the middle 80% of its filled states, over all its element's atoms, and its marks are the means around their 10% and 90% points. Its count includes its share of the bonds, so a formally empty shell has one too.", "What a shell has below the lowest energy that is counted, as in the 2s bands of N, O and F, is left out, so its count can be short.", "Energies are from the valence-band top, and states are counted down to −12 eV, or −17 for Te 5s. A shell may have gaps between its marks, so its centre is a mean and needn't be a level. Weight in a distant band can pull a mark far out, and the centre too.", "The U lowers the filled states of the shell that it acts on and raises the empty ones, so these figures depend on its size.", "The shares of the highest filled and the lowest empty state are means over any states that are degenerate with them. Those within 0.3 eV can differ, since a flatter band nearby can outweigh that state.", "The rest of the states lies in shells that aren't named, such as most elements' outer s, or in no orbital, as between the atoms. Most metals' empty p shells aren't projected on, so their neighbours' counts and shares take in part of that weight.", "The d shell of La is wide enough to take in part of the neighbours' states, so its weight in the filled states can be too high.", "The f shell of La is empty in the free atom, so its count is mixed in from other states, and its weight in the filled states depends much on the projection.", "r²SCAN puts the empty f levels of La too low, so their share of the lowest empty states can be too high.", "These states are calculated without spin–orbit coupling, which would split Te 5p.", "The remaining notes are on the crystal's structure and ground state.", "In our tests on oxides, the gap in r²SCAN with a U missed measured ones by 0.5 eV on average, and was about as often too wide as too narrow.", "r²SCAN+U can choose the wrong magnetic order, or give one to a crystal that really has none."], "values": {"filled_shells": {"La 5d": {"electrons_per_atom": 1.0, "centre_eV": -3.66, "lower_mark_eV": -6.3, "upper_mark_eV": -1.7}, "La 4f": {"electrons_per_atom": 0.2, "centre_eV": -2.53, "lower_mark_eV": -5.2, "upper_mark_eV": -1.1}, "Cr 3d": {"electrons_per_atom": 4.1, "centre_eV": -1.87, "lower_mark_eV": -5.0, "upper_mark_eV": -0.1}, "Te 5s": {"electrons_per_atom": 0.7, "centre_eV": -9.74, "lower_mark_eV": -10.7, "upper_mark_eV": -7.8}, "Te 5p": {"electrons_per_atom": 1.2, "centre_eV": -5.99, "lower_mark_eV": -6.3, "upper_mark_eV": -4.5}, "O 2p": {"electrons_per_atom": 4.9, "centre_eV": -3.1, "lower_mark_eV": -5.9, "upper_mark_eV": -1.5}}, "shares_within_0.3_eV_of_the_valence_band_top_percent": {"Cr 3d": 60, "O 2p": 34, "La 5d": 1, "Te 5p": 1, "Te 5s": 1, "La 4f": 1, "the rest": 3}, "shares_within_0.3_eV_of_the_conduction_band_bottom_percent": {"O 2p": 31, "Te 5s": 26, "Cr 3d": 19, "La 5d": 8, "La 4f": 6, "the rest": 10}, "shares_of_the_highest_filled_state_percent": {"Cr 3d": 57, "O 2p": 39, "La 5d": 1, "the rest": 2}, "shares_of_the_lowest_empty_state_percent": {"O 2p": 30, "Te 5s": 22, "Cr 3d": 14, "the rest": 34}}, "structure": {"cell": {"a": 5.173, "c": 10.421}, "sites": [["La", "2b", 0, 0, 0], ["Cr", "2c", "1/3", "2/3", 0.25], ["Te", "2d", "2/3", "1/3", 0.25], ["O", "12i", 0.0089, 0.3757, 0.6462]], "relaxed_in": "r²SCAN+U (U = 1 eV on Cr)", "starting_structure": "a calculated one from the Materials Project"}, "ground_state": {"method": "r²SCAN+U", "program": "our DFT code", "energy_above_hull_meV_per_atom": 0, "magnetic_order": "antiferromagnetic"}, "run_times": {"this_property": ["Our DFT code, r²SCAN+U single point with density of states (36 atoms, 45 k-points, 539-point k-mesh for the density of states, spin-polarised): 2.5 min on 16 vCPUs (AMD EPYC)."]}}